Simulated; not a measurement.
{"formula": "Ti2Rh3In2", "space_group": "R-3m", "property": "relaxed structure and formation energy", "method": {"name": "r²SCAN", "program": "dft", "known_error": "On alloys and other crystals with few anions or none in our tests, it missed measured formation enthalpies by 0.05 eV per atom and volumes by 1.5% on average. Its competing phases and elements may have used one too. Put on one zero, their energies agreed within 0.13 meV per atom in nine of ten, but about one magnetic run in fifty ended in another state."}, "notes": ["A learned potential took the relaxation's first steps, and DFT finished it. No distortion of lower symmetry was looked for, except any that an order of spins or orbitals brings, so the crystal may be unstable against one.", "The hull is built from a list of measured and predicted phases of these elements, in the same method. Most of those were relaxed by a learned potential and then loosely by DFT, which in a few left the potential's cell as it was.", "In our tests the cohesive energies of 22 transition metals missed by 0.4 eV per atom on average, and a compound carries its elements' errors in proportion.", "The states at the Fermi level are averaged over about 0.1 eV.", "A label such as Rh1 counts that element's sites, in the structure's order.", "The formation energy is relative to ω-Ti (lower in r²SCAN than its usual form), fcc Rh and tetragonal In.", "Our list of phases has no other structure of this formula, so none was compared."], "structure": {"cell": {"a": 4.388, "c": 21.528}, "sites": [["Ti", "6c", 0, 0, 0.3792], ["Rh", "3a", 0, 0, 0], ["Rh", "6c", 0, 0, 0.2616], ["In", "6c", 0, 0, 0.1294]], "relaxed_in": "r²SCAN", "before_relaxation": {"source": "a calculated one from the Alexandria database", "space_group": "R-3m", "cell": {"a": 4.413, "c": 21.752}, "sites": [["Ti", "6c", 0, 0, 0.3792], ["Rh", "3a", 0, 0, 0], ["Rh", "6c", 0, 0, 0.2618], ["In", "6c", 0, 0, 0.1295]]}}, "values": {"formation_energy_eV_per_atom": -0.731, "energy_above_hull_meV_per_atom": 0, "cohesive_energy_eV_per_atom": 5.09, "band_gap_eV": 0.0, "states_at_fermi_level_per_eV_per_atom": 0.37, "unenhanced_sommerfeld_coefficient_mJ_per_K2_per_mol_of_atoms": 0.87, "density_g_per_cm3": 8.8, "volume_Å3_per_atom": 17.09, "magnetic_order": "none", "dimensions_of_bonding": 3, "is_polar": false, "nearest_neighbours_Å": {"Ti–Rh": 2.53, "Rh–In": 2.78}, "neighbours": {"Ti": "7 Rh (1 at 2.53, 3 at 2.59 and 3 at 2.72 Å), 3 In at 3.11 Å and 3 Ti at 3.21 Å", "Rh1": "6 Ti at 2.72 Å, 2 In at 2.78 Å and 6 Rh at 2.97 Å", "Rh2": "4 Ti (1 at 2.53 and 3 at 2.59 Å), 4 In (3 at 2.82 and 1 at 2.85 Å) and 3 Rh at 2.97 Å", "In": "5 Rh (1 at 2.78, 3 at 2.82 and 1 at 2.85 Å), 3 In at 3.00 Å and 3 Ti at 3.11 Å"}, "lowest_mixture_of_other_formulas": [{"formula": "Rh2TiIn", "space_group": "I4/mmm", "share_of_atoms": 0.714, "formation_energy_eV_per_atom": -0.773, "structure_is_from": "OQMD"}, {"formula": "Ti3Rh2In3", "space_group": "P-62m", "share_of_atoms": 0.286, "formation_energy_eV_per_atom": -0.554, "structure_is_from": "the Materials Project"}], "energy_above_that_mixture_meV_per_atom": -20}, "notes_on_the_results": {"notes": ["The relaxed crystal is itself among the listed phases, one from Alexandria.", "No lower state came from starting with parallel spins."]}, "run_times": {"relaxation_and_ground_state": ["The learned potential PET-MAD, first guess at the structure, which DFT may not use (7 atoms): 15 s on 4 vCPUs (AMD EPYC).", "r²SCAN single point, 5 runs (7 atoms): from 9 s (256 k-points, light settings) to 17 s (864 k-points) on 4 vCPUs (AMD EPYC), summing to 58 s.", "r²SCAN relaxation (7 atoms, 338 k-points, 6 steps): 18 s on 4 vCPUs (AMD EPYC).", "r²SCAN single point with band energies (7 atoms, 392 k-points, bands at 180 k-points): 21 s on 4 vCPUs (AMD EPYC).", "Together these used 7.5 vCPU-minutes."]}}